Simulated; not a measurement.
{"formula": "IrSi", "space_group": "Pnma", "property": "relaxed structure and ground state", "method": {"name": "vdW-DF-cx", "program": "VASP 6.6.1", "in_general": "The crystal is relaxed with density functional theory in VASP, a plane-wave PAW code, using vdW-DF-cx, a nonlocal van der Waals functional, with spin. DFT starts from a learned potential's guess (PET-MAD or PET-OMat) where that lies near the starting structure, and from the starting structure too where the guess goes far. A few collinear magnetic orders are tried wherever a moment survives, and the relaxation keeps the starting symmetry unless such an order lowers it. All this is at 0 K, for perfectly ordered crystals, without zero-point energy, spin–orbit coupling or a Hubbard U. VASP gives the energies, forces and stresses, and our own optimiser moves the atoms and the cell, with the stress corrected for the finite cutoff."}, "structure": {"cell": {"a": 5.542, "b": 3.255, "c": 6.266}, "sites": [["Ir", "4c", 0.0037, 0.25, 0.2041], ["Si", "4c", 0.1822, 0.25, 0.5636]], "relaxed_in": "vdW-DF-cx", "starting_structure": "a measured one from the Crystallography Open Database", "before_relaxation": {"space_group": "Pnma", "cell": {"a": 5.558, "b": 3.211, "c": 6.273}, "sites": [["Ir", "4c", 0.005, 0.25, 0.2], ["Si", "4c", 0.19, 0.25, 0.57]]}}, "values": {"volume_Å3_per_atom": 14.13, "density_g_per_cm3": 12.95, "formation_energy_eV_per_atom": -0.68, "band_gap_eV": 0.0, "magnetic_order": "none"}, "measured": ["Measured at an unlisted temperature: a = 5.558 Å, b = 3.211 Å and c = 6.273 Å (Korst et al., Journal of Physical Chemistry 61, 1541, 1957; COD 1527672). The relaxed volume is 1.0% larger. In the measured cell, the relaxed fractional coordinates put every atom within 0.06 Å of its measured place."], "notes_on_the_results": {"notes": ["Relaxed IrSi: space group Pnma, 8 atoms in the primitive cell, 14.13 Å³ per atom, 12.95 g/cm³", "Neighbours: Ir has 6 Si at 2.41 to 2.54 Å and 4 Ir (2 at 2.83 and 2 at 3.03 Å). Si has 6 Ir at 2.41 to 2.54 Å and 2 Si at 2.71 Å.", "Formation energy: −0.680 eV per atom, from fcc Ir (space group Fm-3m) and Si (space group Fd-3m).", "Magnetism: no moments. No lower state came from starting with parallel spins.", "Band gap (vdW-DF-cx): none, so it is a metal. The density of states at the Fermi level, averaged over about 0.1 eV, is 0.38 per eV per atom."]}, "run_times": {"this_calculation": ["VASP, vdW-DF-cx single point, 4 runs (8 atoms): from 30 s (54 k-points, spin-polarised, light settings) to 70 s (224 k-points, spin-polarised, light settings) on 16 vCPUs, summing to 3.2 min.", "The learned potential PET-OMat, finite-difference Hessian to precondition DFT's relaxation (8 atoms): 10 s on 4 vCPUs (Intel Xeon).", "VASP, vdW-DF-cx relaxation (8 atoms, 168 k-points, 7 steps): 3.2 min on 16 vCPUs (AMD EPYC).", "VASP, vdW-DF-cx single point with band energies (8 atoms, 400 k-points, bands at 198 k-points): 73 s on 16 vCPUs (AMD EPYC).", "Together these used 2.1 vCPU-hours."]}}